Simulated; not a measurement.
{"formula": "BaAg3Au", "space_group": "I4mm", "property": "electric field gradients and quadrupole couplings", "method": {"name": "r²SCAN", "program": "dft", "known_error": "These runs use's own PAW data, which differ from the ground state's."}, "notes": ["The gradients are for atoms at rest. Vzz is the tensor's principal value of largest size. A coupling is the size of eQVzz/h, for the isotope's tabulated quadrupole moment Q (Stone, IAEA, INDC(NDS)-0833, 2021). A site's number counts its element's sites in the structure's order.", "Spin–orbit coupling is left out, which can move the gradients at and beside Au. In our tests it moved some heavy elements' by next to nothing, and Bi's in Bi₂Se₃ by over half."], "caution": "Some of these results are doubtful; see the notes after them.", "structure": {"cell": {"a": 4.54, "c": 11.905}, "sites": [["Ba", "2a", 0, 0, 0], ["Ag", "2a", 0, 0, 0.3776], ["Ag", "4b", 0, 0.5, 0.2451], ["Au", "2a", 0, 0, 0.6057]], "relaxed_in": "r²SCAN", "starting_structure": "a calculated one from the Alexandria database"}, "values": {"sites": {"Ba": {"Vzz_1e21_V_per_m2": 1.84, "asymmetry": 0.0, "isotope": "137Ba", "quadrupole_coupling_size_MHz": 10.5, "highest_NQR_line_MHz": 5.24}, "Ag1": {"Vzz_1e21_V_per_m2": -10.0, "asymmetry": 0.0}, "Ag2": {"Vzz_1e21_V_per_m2": 5.2, "asymmetry": 0.31}, "Au": {"Vzz_1e21_V_per_m2": -22.8, "asymmetry": 0.0, "Vzz_axis": "along c (towards a neighbouring Ag)", "isotope": "197Au", "quadrupole_coupling_size_MHz": 302, "highest_NQR_line_MHz": 151}}}, "ground_state": {"method": "r²SCAN", "program": "dft", "energy_above_hull_meV_per_atom": 56, "magnetic_order": "none"}, "notes_on_the_results": {"notes": ["By Löwdin's projections in the DFT code, Au's d orbitals hold 9.76 electrons, and dxy + dx²−y² − (dxz + dyz)/2 − dz² is 0.00, with z along the axis of Vzz. These counts move charge from anions to cations, so they compare only between sites with like neighbours, and to about 0.03 electron. A positive imbalance makes Vzz more positive, but uneven p orbitals, which aren't counted, often outweigh it.", "The gradient at Au is less sure than the known error says. Those of linear gold(I) were 11 to 38% too small, and those of square-planar gold(III) up to 1.9 mm/s off, most of all where the measured one is near zero.", "At Ba, Ag1 and Ag2, a coarser mesh of k-points may change the gradient by up to a quarter, or by 0.04 × 10²¹ V/m² where it is small."]}, "run_times": {"this_property": ["r²SCAN single point with electric field gradients (5 atoms, 3,888 k-points): 1.9 min on 4 vCPUs (Intel Xeon).", "r²SCAN single point with electric field gradients on a coarser k-mesh as a check (5 atoms, 1,600 k-points): 17 s on 4 vCPUs (Intel Xeon).", "r²SCAN single point (5 atoms, 864 k-points): 29 s on 4 vCPUs (AMD EPYC).", "Together these used 10 vCPU-minutes."]}}